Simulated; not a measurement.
{"formula": "Fe2Pd6Pt", "space_group": "P2_1/c", "property": "Bader charges", "method": {"name": "r²SCAN, with Bader's analysis of the density", "program": "our DFT code", "known_error": "In our tests on over 100 crystals, our DFT code's and VASP's mean charges of an element differed by 0.01 e in the median, and by about 0.3 e at most, in perchlorates, where our DFT code's match a calculation with all the electrons."}, "notes": ["Sites are numbered by element in the order of the structure's list, and are given only where an element's atoms differ by 0.05 e or more.", "A Bader charge is not an oxidation state: in a salt it's usually smaller, and in an alloy it also counts how the atoms share the space.", "Our own script averages the atoms' charges, and gives any maximum of the density on a bond between two like atoms of a non-metal or metalloid to those atoms.", "Electrons between the atoms, as in an electride, count as an atom's unless the density has a maximum there.", "The values leave out spin–orbit coupling.", "The remaining notes are on the crystal's structure and ground state.", "r²SCAN puts the magnetic metals Cr, Fe and Co too low in energy beside many of their compounds, so one that has been made can seem unstable, most of all where that element is among its competing phases.", "r²SCAN can give a metal moments that are too large, or that the real one lacks, and can choose the wrong order."], "structure": {"cell": {"a": 5.22, "b": 7.57, "c": 6.753, "beta": 97.47}, "sites": [["Fe", "4e", 0.1582, 0.1658, 0.6639], ["Pd", "4e", 0.1601, 0.6647, 0.1685], ["Pd", "4e", 0.3277, 0.5011, 0.8365], ["Pd", "4e", 0.4698, 0.1712, 0.9901], ["Pt", "2a", 0, 0, 0]], "relaxed_in": "r²SCAN", "starting_structure": "a calculated one from the Alexandria database"}, "values": {"mean_charges_e": {"Fe": 0.88, "Pd": -0.21, "Pt": -0.48}, "charges_of_unlike_sites_e": {"Pd1": -0.26, "Pd2": -0.19, "Pd3": -0.19}, "mean_basin_volumes_Å3": {"Fe": 10.3, "Pd": 15.7, "Pt": 17.8}}, "ground_state": {"method": "r²SCAN", "program": "our DFT code", "energy_above_hull_meV_per_atom": 67, "magnetic_order": "ferromagnetic"}, "run_times": {"this_property": ["Our DFT code, r²SCAN single point with Bader charges (18 atoms, 360 k-points, spin-polarised): 4.0 min on 16 vCPUs (Intel Xeon)."]}}